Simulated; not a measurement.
{"formula": "MoS2", "space_group": "P6_3/mmc", "property": "point defect", "of": {"defect": "Na on Mo's site"}, "method": {"name": "r²SCAN+rVV10 supercell at one k-point, searched from several starting structures in PBEsol, corrected for its size, and set against HSE06's band edges, with the energies of the states that are stable or nearly so from a larger supercell of 114 atoms", "program": "VASP 6.6.1, with our DFT code for the band edges and the permittivity, and pydefect 0.10.1 for the correction", "known_error": "This sort of defect wasn't checked systematically, but donors' levels deeper than 0.1 eV were 0.4 eV from measured ones on average, and anion vacancies' 0.6 eV; formation energies were 0.5 eV off for Schottky and Frenkel pairs, nearly all in halides, and a like calculation of neutral oxygen vacancies was 0.8 eV off; those tests had no larger supercell."}, "notes": ["Charges from +1 to −3 were calculated, in a supercell of 54 atoms whose images lie 9.5 Å apart. There, at one mean-value k-point, away from Γ, VASP relaxed 19 defect structures with PBEsol, and then, with r²SCAN+rVV10, the best at each charge that the defect held. A relaxation stops, often at its first step in the second functional, once it is predicted to gain under 4 meV more in the first or 8 meV in the second, and that gain is counted. One that runs out of steps may have up to 50 meV left. The size correction (after Kumagai and Oba) uses a static permittivity of 5.8 to 14.8 by axis."], "caution": "Some of these results are doubtful; see the notes after them.", "structure": {"cell": {"a": 3.173, "c": 12.435}, "sites": [["Mo", "2c", "1/3", "2/3", 0.25], ["S", "4f", "1/3", "2/3", 0.6249]], "relaxed_in": "r²SCAN+rVV10", "starting_structure": "a measured one from the Crystallography Open Database"}, "values": {"host_band_gap_eV": 1.47, "stable_charges": [0, -1, -2, -3], "further_charges_may_be_stable": true, "transition_levels": [{"charges": "0/-1", "above_valence_band_eV": 0.23, "below_conduction_band_eV": 1.24}, {"charges": "-1/-2", "above_valence_band_eV": 0.93, "below_conduction_band_eV": 0.55}, {"charges": "-2/-3", "above_valence_band_eV": 1.4, "below_conduction_band_eV": 0.07}], "formation_energy_with_fermi_level_at_valence_band_top_eV": {"0": 4.68, "-1": 4.91, "-2": 5.84, "-3": 7.24}, "formation_energy_with_fermi_level_in_mid_gap_eV": 4.18, "growth_for_these_energies": {"favours_the_defect": "most", "chemical_potentials_from_elements_at_0_K_eV": {"Na": -1.89, "Mo": -2.72}, "in_equilibrium_with": ["solid NaS₂ from the Materials Project"]}, "unpaired_electrons": {"0": 1, "-1": null, "-2": null, "-3": 0}, "capture_of_a_carrier": {"charge_before": -2, "captures": "hole", "zero_phonon_line_eV": 0.93, "relaxation_energy_eV": 0.05, "mean_phonon_energy_meV": null, "huang_rhys_factor": null, "classical_barrier_to_nonradiative_capture_eV": null, "emission_peak_if_radiative_eV": 0.88, "emission_width_at_300_K_eV": 0.12}}, "ground_state": {"method": "r²SCAN+rVV10", "program": "our DFT code", "energy_above_hull_meV_per_atom": 0, "magnetic_order": "none"}, "notes_on_the_results": {"notes": ["Aligned by the mean electrostatic potential, HSE06's valence-band top lies 0.28 eV below r²SCAN+rVV10's, and its conduction-band bottom 0.18 eV above r²SCAN+rVV10's, whose gap is 1.02 eV with the supercell's settings. Unless it is said below, a deep level stays put while those edges move, so its depth changes by that edge's shift.", "With r²SCAN+rVV10, VASP also relaxed the states that are stable or nearly so in a larger supercell, of 114 atoms whose images lie 13.8 Å apart, and corrected them likewise. That changed their energies by −0.09 eV at +1, −0.19 eV at 0, −0.26 eV at −1, −0.29 eV at −2 and −0.31 eV at −3. The results include those changes, while the structures, the relaxation that follows a capture and any other state's energy are the first cell's. Counting from the valence-band top, the first cell alone gave (0/−1) at 0.30 eV; (−1/−2) at 0.96 eV; (−2/−3) at 1.43 eV. A still larger cell might move the formation energy by up to as much again, either way.", "No positive state was found to be stable in the gap (though the crossing (+1/0) lies only 0.15 eV inside the valence band).", "At a charge of −3, it has 6 S at 2.56 Å, where Mo had 6 S at 2.40 Å. At a charge of −2, with one unpaired electron and 71% of the atoms' spin on four Mo, it has 6 S at 2.55 to 2.58 Å, where Mo had 6 S at 2.40 Å. At a charge of −1, with two unpaired electrons and 83% of the atoms' spin on six Mo, it has 6 S at 2.57 Å, where Mo had 6 S at 2.40 Å. At a charge of 0, with one unpaired electron and 70% of the atoms' spin on three Mo, it has 6 S at 2.54 to 2.58 Å, where Mo had 6 S at 2.40 Å.", "At a charge of −2 the defect can capture a hole from the valence-band top, which frees 0.93 eV. The atoms then move, by 0.8 amu^½ Å in mass-weighted distance, and give 0.05 eV to phonons, so the emission peaks at 0.88 eV. They relax too little within the cell for the phonons' energy to be told from noise, but by a classical estimate the band is 0.12 eV wide at half its height at 300 K. As it came, that energy is 33 meV, for a Huang–Rhys factor of 1.5, which is only for information. The two states' parabolas cross 4.0 eV up, which is the classical barrier to capture without light. Any error in HSE06's gap passes into these energies. With so little relaxation the barrier can't be told from noise either. In our tests in GaN, this method's emission peaks were 0.15 to 0.9 eV too low.", "The spin isn't settled, since in the first supercell, with no unpaired electrons the charge of −1 lies only about 0.07 eV higher than with two; and with three unpaired electrons the charge of −2 lies only about 0.10 eV higher than with one. That near the conduction-band bottom, and at so high a charge, (−2/−3) may not lie in the gap at all, given the error of the correction for the cell's size. Not every starting structure settled in the search for a distortion that traps a hole at a charge of −3, so a lower state at a charge of −2 may have been missed.", "These numbers aren't settled, and are only for information. With the Fermi level at the valence-band top, the formation energy came out at 4.84 eV at a charge of +1.", "The size correction reaches 1.7 eV in the first supercell, so the energy at a charge of −3 is less sure. The level (−2/−3) lies inside r²SCAN's own conduction band, and would leave the gap if it moved with that edge to HSE06's. No charge more negative than −3 was calculated, though it may reach one, so a level may be missing, and the formation energy too high. This Na has five valence electrons fewer than the Mo that it replaces, so the defect could take electrons as far as a charge of −5, and may well have further acceptor levels. Each charge's spin was chosen at a k-point that splits degenerate levels, and in PBEsol unless another came close there, so a higher one may be the true one. Only the nearest neighbours are listed, so longer bonds may be left out.", "The functionals r²SCAN+rVV10, HSE06 and DD-RSH-CAM agree that this defect can turn negative (an acceptor level), but not on its charges: in r²SCAN+rVV10 it is stable at a charge of 0, −1, −2 and −3; in HSE06 and DD-RSH-CAM at 0, −1 and −2. A level counts here however deep it is, and needn't dope the crystal. Further charges may be stable in r²SCAN+rVV10. Of the levels that can be compared, (0/−1) differs most: r²SCAN+rVV10, HSE06 and DD-RSH-CAM put it 16%, 11% and 11% of the way up their gaps, and differ by 5% of the gap. These results aren't independent: each hybrid starts from r²SCAN+rVV10's structures and spins and tries no other charge, and r²SCAN+rVV10 takes HSE06's band edges.", "Across a series of dopants on Mo's site in this crystal, r²SCAN+rVV10, HSE06 and DD-RSH-CAM agree on the trend of the levels that all three give as values. Among 20 dopants, 224 pairs of those levels have the same charges and lie at least 5% of the gap apart in some functional, and all three put 224 of these pairs in the same order. That leaves out any level that one of them doesn't settle, on which they may agree less. On whether a dopant can turn positive, negative, both or neither anywhere in the gap, they agree for 19 of the 20 whose stable charges all three give.", "The remaining notes are on the crystal's structure and ground state.", "At its size, the gap in r²SCAN+rVV10 is typically 20 to 40% too narrow, by our tests, and can be under half the real one."]}, "run_times": {"this_property": ["Our DFT code, r²SCAN single point, 2 runs (6 atoms): 4 s (98 k-points) and 9 s (432 k-points) on 4 vCPUs (Intel Xeon).", "Our DFT code, r²SCAN single point with band energies, 4 runs (6 atoms): from 7 s (98 k-points, bands at 8 k-points) to 11 s (98 k-points, bands at 79 k-points) on 4 vCPUs (Intel Xeon), summing to 34 s.", "Our DFT code, HSE06 single point with band energies (6 atoms, 243 k-points, bands at 4 k-points): 47 s on 16 vCPUs (Intel Xeon).", "Our DFT code, r²SCAN DFPT Γ-point phonons, permittivity and Born charges with their ground state (6 atoms, 243 k-points, further k-points of its own for the field's response): 12 s on 16 vCPUs (Intel Xeon).", "pydefect, finite-size charge corrections, 29 runs: 2 to 3 s each on 4 vCPUs (AMD EPYC), summing to 66 s.", "Its runs, timed or not, include those on the perfect crystal, and any on an element, but not those behind its hull of competing phases."]}}